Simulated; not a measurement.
{"formula": "BaBiO3", "space_group": "Fm-3m", "property": "Bader charges", "method": {"name": "r²SCAN, with Bader's analysis of the density", "program": "our DFT code", "known_error": "In our tests on over 100 crystals, our DFT code's and VASP's mean charges of an element differed by 0.01 e in the median, and by about 0.3 e at most, in perchlorates, where our DFT code's match a calculation with all the electrons."}, "notes": ["Sites are numbered by element in the order of the structure's list, and are given only where an element's atoms differ by 0.05 e or more.", "A Bader charge is not an oxidation state: in a salt it's usually smaller, and in an alloy it also counts how the atoms share the space.", "Our own script averages the atoms' charges, and gives any maximum of the density on a bond between two like atoms of a non-metal or metalloid to those atoms.", "Electrons between the atoms, as in an electride, count as an atom's unless the density has a maximum there.", "The values leave out spin–orbit coupling."], "caution": "The crystal's structure or ground state is in some doubt; see the notes after the results.", "structure": {"cell": {"a": 8.742}, "sites": [["Ba", "8c", 0.25, 0.25, 0.25], ["Bi", "4a", 0, 0, 0], ["Bi", "4b", 0.5, 0.5, 0.5], ["O", "24e", 0.2418, 0, 0]], "relaxed_in": "r²SCAN", "starting_structure": "a calculated one from the Materials Project"}, "values": {"mean_charges_e": {"Ba": 1.62, "Bi": 2.28, "O": -1.3}, "charges_of_unlike_sites_e": {"Bi1": 2.49, "Bi2": 2.06}, "mean_basin_volumes_Å3": {"Ba": 24.7, "Bi": 14.0, "O": 15.0}}, "ground_state": {"method": "r²SCAN", "program": "our DFT code", "energy_above_hull_meV_per_atom": 21, "magnetic_order": "none"}, "notes_on_the_results": {"notes": ["The remaining notes are on the crystal's structure and ground state.", "The crystal lies 21 meV per atom above another structure of this formula, a measured one (COD 2100570) in space group C2/m.", "The ground state's bands, in r²SCAN, touch or overlap only slightly, and that functional can close a real gap."]}, "run_times": {"this_property": ["Our DFT code, r²SCAN single point with Bader charges (10 atoms, 8×8×8 k-mesh): 10 s on 4 vCPUs (Intel Xeon)."]}}